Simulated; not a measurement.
{"property": "capture of carriers at a defect's level", "host": "monoclinic HfO₂", "formula": "HfO2", "space_group": "P2_1/c", "defect": "W on a site of Hf next to an interstitial H", "symbol": "W_Hf–H_i", "level": "(0/-1)", "series": ["Capture at the levels of W_Hf–H_i in monoclinic HfO₂", "Capture at the (0/-1) level of W_Hf in monoclinic HfO₂, alone and with a neighbouring defect", "Capture at the (0/-1) level of H_i in monoclinic HfO₂, alone and with a neighbouring defect"], "method": "Every value is calculated by DFT, and not measured, in our plane-wave PAW DFT code. Each is under its method's name: the screened hybrid HSE06; DD-r²SCAN, which is r²SCAN with a share of 1/ε∞ = 0.22 of unscreened exact exchange; the middle-range hybrid HISS; or plain r²SCAN, whose gap is too narrow. The cell has 144 sites, on r²SCAN's lattice, with one mean-value k-point and smooth cutoffs centred on 510 eV (HSE06 and HISS) and 540 eV (DD-r²SCAN and r²SCAN). Each charge's start came from a search of many sites, shapes and spins in r²SCAN and HSE06, on an earlier build. HSE06 relaxed those starts. To find two states that a downhill path joins, one charge's structure is then given the other charge and relaxed. Each method relaxed both states at those spins, and followed each along the line through the minima, with closed shells kept unpolarised. Lower electronic states were searched for at both minima's structures, and not at the other points. The points take a looser SCF tolerance than the default, which moved a test's energy by under 0.2 meV. Where the carrier leaves its orbital on the defect, the difference of the two curves is extended as a straight line. Levels have Kumagai and Oba's correction (Phys. Rev. B 89, 195205), and count from that method's own band edges. The ions beyond the cell are added, as a second vibration that a point charge displaces, to the relaxation energies, Huang–Rhys factors, light, barriers and cross-sections. Cross-sections follow Alkauskas, Yan and Van de Walle (Phys. Rev. B 90, 075202), on each method's anharmonic curves. All take HSE06's electron–phonon coupling with the bands within 26 meV of the edge, uncorrected for the cell's charge, and a point charge's Sommerfeld factor at HSE06's harmonic mean mass. That analysis is by our own code. There is no spin–orbit coupling, dispersion term, vibrational entropy or narrowing of the gap by vibrations.", "lab_check": {"result": "This kind missed most of the marks that were set before it was compared with measurements. Only its levels passed. The figures are HSE06's, mostly for Si, Ge and GaN, and no gate oxide or silicon nitride was checked.", "levels": "Passed in HSE06 and DD-r²SCAN, and missed in the other two. 55 of 57 were found, and missed by 0.13 eV on average (10% of the gap), and by up to 0.67. DD-r²SCAN's missed by 0.13, HISS's by 0.18 and r²SCAN's by 0.28. Differences within a host missed by 0.14 eV, which is 90% of their mean size, though those over 0.2 eV had the right sign in 93% of pairs. The only three in oxides (Ga₂O₃ and ZnO) were all about 0.4 eV too shallow (34 to 71% of their depth). HSE06's gaps of GaN and AlN are 8% too narrow, and the other hybrids' 5 to 16% too wide. Oxides' gaps may be further off.", "relaxation_energies": "Missed. 20 were too large by 0.17 eV on average (53% of the measured mean), as an offset and not a factor, and the other hybrids' were larger still. In GaN about 0.07 eV of that comes from how the measured ones are defined. Changes within a host were good to 28%, and those over 0.1 eV had the right sign in 96% of pairs. Ten phonon energies were 37% too low, largely as they leave out the ions beyond the cell.", "light": "Missed. All 16 energies were too low, by 0.45 eV on average (17%; DD-r²SCAN's missed by 12% and HISS's by 11%) and by up to 1.3 in ZnO, though changes over 0.2 eV within a host all had the right sign. Ten widths in GaN were within 11% on average, but their order was unreliable.", "cross_sections": "Missed badly. 30 of 44 got a value. The 16 that release under three times their relaxation energy were off by a median factor of 10, and by up to 10⁵. The other 14 were off by a median factor of about 6,000, and by up to 10¹⁰ or more, nearly all too low, as were all 7 at attractive centres.", "barriers": "Missed. The cross-sections' own had a value for only 11, which missed by 0.02 eV on average, or as much as their size. Of the 16 classical barriers on the curves, 8 were under 0.1 eV, and the rest were 0.12 to 2.3 eV. So a high barrier or a small cross-section here doesn't show that the real capture is slow."}, "known_error": "A random sample, of 69 levels of 25 defects, was repeated in HSE06 in a cell about twice as large, at one k-point. In gaps over 2 eV the levels moved by 0.3% of the gap on average, the relaxation energies by 1.5% of their mean and the barriers by 5% of theirs. In narrower gaps those were 1.3%, 7% and 27%, the last mostly in a few cases. Cross-sections typically moved under twofold, but at worst by over 10⁵ (in Ge). By the later, fuller set of those repeats, about one in nine distances between the minima, and one in seven Huang–Rhys factors, moved by 10% or more. Searching 26 crossings in all coordinates changed their barriers by about 20% of their mean, and lowered 5 by over 0.1 eV. In a small cell, VASP's HSE06 repeated 172 sums of the two relaxation energies to 0.3% of their mean in the wider gaps, and to 0.5% in the narrower. In one more it ended in another electronic state, and was 55% higher. A barrier that rests on an extended curve is rough. Searching 61 defects again, with three times the random moves, found a lower state at 7 of their 183 stable charges (4%).", "definitions": "Q is the mass-weighted distance along the straight line from the higher charge's minimum (x = 0) to the lower's (x = 1). A charge's relaxation energy is its energy at the other's structure above its own minimum. Its phonon energy is from the cell's curvature along Q about that minimum, and its Huang–Rhys factor counts the phonons in its relaxation. A barrier on the curves is the least classical energy at which the two states meet, with the carrier at its band's edge. Tunnelling or a crossing off the line can make a real activation energy far lower, and a repulsive centre's field adds to it. Marcus's is (released − λ)²/4λ, for the mean relaxation energy λ, where the two are within twofold. A capture is inverted if it releases more than the final charge's relaxation energy. Light's energies are vertical ones, between the level and that band's edge. They're given where they lie in the gap and both charges keep the carrier on the defect, and don't show that it glows. A width is at half height, for a Gaussian. It takes one vibration along the line for all those in the cell, and so is narrower than they would give wherever soft and stiff ones both take part. A cross-section is for direct capture by many phonons alone, into one final structure, and is the coefficient over √(3kT/m), with the density-of-states mass. It leaves out capture through excited or hydrogen-like states, other vibrations, Auger capture and light, so a real one can be far larger. The carrier is taken to be in its band, though many oxides trap holes by themselves. A host's atom between the sites, with an empty site beside it, has sometimes just swung aside by about 1 Å, with its bonds whole. A small v is a vacancy.", "notes_with_values_in_HSE06_unless_they_name_another_method": ["In this host HSE06 traps a hole with no defect, about 0.11 eV from its band's edge. So a defect binds one only by as much as its level is deeper than that."], "band_gap_eV": {"HSE06": 5.72, "DD-r²SCAN": 6.58, "HISS": 6.58, "r²SCAN": 4.59}, "level_above_valence_band_eV": {"HSE06": 4.7, "DD-r²SCAN": 5.02, "HISS": 5.22, "r²SCAN": 3.96}, "distance_between_the_minima_u½Å": {"HSE06": 3.38, "DD-r²SCAN": 3.32, "HISS": 3.34, "r²SCAN": 3.26}, "longest_move_of_an_atom_Å": {"HSE06": 0.29, "DD-r²SCAN": 0.27, "HISS": 0.28, "r²SCAN": 0.27}, "part_of_each_relaxation_energy_from_ions_beyond_the_cell_eV": 0.28, "states": [{"charge": 0, "net_spin_μB": 1, "structure_in_HSE06": "One W lies on a 7-fold site of Hf, with 1 H at 1.65 Å and 7 O at 2.01 to 2.22 Å. Those two atoms are 1.65 Å apart.", "relaxation_energy_eV": {"HSE06": 1.38, "DD-r²SCAN": 1.39, "HISS": 1.45, "r²SCAN": 1.27}, "phonon_energy_meV": {"HSE06": 33, "DD-r²SCAN": 34, "HISS": 35, "r²SCAN": 33}, "Huang_Rhys_factor": {"HSE06": 36.0, "DD-r²SCAN": 36.0, "HISS": 37.0, "r²SCAN": 34.0}}, {"charge": -1, "net_spin_μB": 2, "structure_in_HSE06": "One W lies on a 7-fold site of Hf, with 1 H at 1.65 Å and 7 O at 2.01 to 2.67 Å. One H lies between the sites, with 1 W at 1.65 Å and 6 O at 2.13 to 2.53 Å. Those two atoms are 1.65 Å apart.", "relaxation_is_a_rough_one_from_an_extended_curve_in": "r²SCAN", "relaxation_energy_eV": {"HSE06": 1.23, "DD-r²SCAN": 1.29, "HISS": 1.35, "r²SCAN": 1.08}, "phonon_energy_meV": {"HSE06": 26, "DD-r²SCAN": 27, "HISS": 28, "r²SCAN": 26}, "Huang_Rhys_factor": {"HSE06": 39.0, "DD-r²SCAN": 40.0, "HISS": 42.0, "r²SCAN": 34.0}}], "electron_capture": {"reaction": "W_Hf–H_i(0) + e⁻ → W_Hf–H_i(-1)", "centre": "neutral", "energy_released_eV": {"HSE06": 1.02, "DD-r²SCAN": 1.56, "HISS": 1.36, "r²SCAN": 0.62}, "barrier_rests_on_an_extended_curve_in": "DD-r²SCAN and r²SCAN", "barrier_on_the_curves_eV": {"HSE06": 0.01, "DD-r²SCAN": 0.02, "HISS": 0.0, "r²SCAN": 0.06}, "Marcus's_barrier_eV": {"HSE06": 0.02, "DD-r²SCAN": 0.01, "HISS": 0.0, "r²SCAN": 0.06}, "emitted_light_eV": {"DD-r²SCAN": 0.27}, "absorbed_light_that_frees_the_carrier_eV": {"HSE06": 2.39, "DD-r²SCAN": 2.95, "HISS": 2.8, "r²SCAN": 1.9}, "doubts_on_the_cross_section": "The coupling along the line is very weak, as it is where symmetry forbids it, so other vibrations, or a band just past the edge, may carry the capture.", "direct_multiphonon_cross_section_at_300_K_cm²": {"HSE06": 2.2e-17, "DD-r²SCAN": 2e-17, "HISS": 3.3e-17, "r²SCAN": 3.7e-18}, "its_range_among_the_hybrids_in_decades": 0.2, "in_HSE06": {"coupling_eV_per_u½Å": 0.0011, "coupling_taken_at": "W_Hf–H_i(-1)", "Sommerfeld_factor_at_300_K": 1.0, "coefficient_at_300_K_cm³_per_s": 2.1e-10, "cross_section_cm²": {"150 K": 3.4e-17, "450 K": 1.7e-17}, "its_activation_energy_near_300_K_eV": -0.02}}, "hole_capture": {"reaction": "W_Hf–H_i(-1) + h⁺ → W_Hf–H_i(0)", "centre": "attractive", "energy_released_eV": {"HSE06": 4.7, "DD-r²SCAN": 5.02, "HISS": 5.22, "r²SCAN": 3.96}, "barrier_rests_on_an_extended_curve_in": "HSE06, DD-r²SCAN, HISS and r²SCAN", "barrier_on_the_curves_eV": {"HSE06": "over 2.5", "DD-r²SCAN": "over 2.5", "HISS": "over 2.5"}, "Marcus's_barrier_eV": {"HSE06": 2.22, "DD-r²SCAN": "over 2.5", "HISS": "over 2.5", "r²SCAN": 1.65}, "emitted_light_eV": {"HSE06": 3.33, "DD-r²SCAN": 3.63, "HISS": 3.77, "r²SCAN": 2.69}, "its_width_at_0_K_eV": {"HSE06": 0.52, "DD-r²SCAN": 0.53, "HISS": 0.54, "r²SCAN": 0.51}, "absorbed_light_that_frees_the_carrier_eV": {"DD-r²SCAN": 6.31, "HISS": 6.57}, "doubts_on_the_cross_section": "In HSE06 the capture releases over three times its relaxation energy, where one vibration gives far too little, and other routes usually take over. An attractive centre often captures much faster through its hydrogen-like states.", "direct_multiphonon_cross_section_at_300_K_cm²": {"HSE06": "under 1e-24", "DD-r²SCAN": "under 1e-24", "HISS": "under 1e-24", "r²SCAN": "under 1e-24"}, "in_HSE06": {"coupling_eV_per_u½Å": 0.0086, "coupling_taken_at": "W_Hf–H_i(0)", "Sommerfeld_factor_at_300_K": 15.0}}, "agreement_between_methods": {"the_level_lies": {"in the gap's upper half": "HSE06, DD-r²SCAN, HISS and r²SCAN"}, "the_lower_barrier_on_the_curves_is": {"the electron's": "HSE06, DD-r²SCAN, HISS and r²SCAN"}, "the_electron's_capture_is": {"not inverted": "HSE06 and r²SCAN", "inverted": "DD-r²SCAN and HISS"}, "the_hole's_capture_is": {"inverted": "HSE06, DD-r²SCAN, HISS and r²SCAN"}, "range_of_λ_among_the_hybrids_as_percent_of_its_mean": 7}, "atoms_in_HSE06": {"orbital_that_takes_the_carrier": "By Löwdin's projections at x = 0.5 and one k-point, which can make like atoms differ, it has 69% on W1 (mostly d) and 6% on O6 (mostly p), and 1% on the half of the atoms that is furthest from the defect.", "bonds_and_near_distances_that_change_most_Å_from_0_to_-1": ["O6–W1 2.198 → 2.667", "O8–W1 2.223 → 2.348", "Hf3–O6 2.231 → 2.115", "O3–W1 2.059 → 2.175", "O5–W1 2.177 → 2.272", "Hf2–O5 2.241 → 2.159"], "columns": "atom | place at x = 0, in Å from the defect's middle | move to x = 1, in Å | moments at x = 0 and 1, in μB | Bader charges likewise", "nearest_atoms": ["W1 | -0.41 -0.07 0.71 | 0.12 0.07 -0.14 | 0.80 1.54 | 2.61 2.23", "H1 | 0.41 0.07 -0.71 | 0.11 0.07 -0.15 | -0.01 0.01 | -0.23 -0.31", "O1 | 1.23 1.04 1.06 | 0.07 0.07 0.07 | 0.04 0.07 | -1.29 -1.31", "O2 | 0.62 -1.77 0.21 | 0.05 0.04 -0.07 | 0.03 0.04 | -1.30 -1.31", "O3 | 0.27 -0.70 2.56 | 0.02 -0.06 -0.02 | 0.01 0.03 | -1.31 -1.34", "O4 | -1.15 1.43 -0.60 | -0.02 0.01 -0.06 | 0.02 0.04 | -1.35 -1.36", "O5 | -1.57 -1.09 -0.81 | -0.09 -0.06 -0.01 | 0.01 0.05 | -1.36 -1.39", "O6 | -2.00 -1.19 1.72 | -0.20 -0.11 0.17 | 0.02 0.05 | -1.37 -1.39", "O7 | 1.21 -0.80 -2.59 | 0.04 -0.05 -0.06 | 0.00 0.00 | -1.36 -1.36", "O8 | -1.48 1.43 1.95 | -0.04 0.03 -0.01 | 0.01 0.02 | -1.38 -1.39", "O9 | 1.71 1.86 -1.56 | 0.04 0.04 -0.02 | 0.00 0.00 | -1.36 -1.36", "Hf1 | 0.00 -2.24 -1.80 | 0.00 0.02 0.01 | 0.01 0.02 | 2.77 2.77", "Hf2 | -2.66 -2.67 0.34 | 0.01 0.02 0.03 | 0.00 0.02 | 2.77 2.77", "Hf3 | -3.08 0.34 2.93 | 0.01 -0.02 0.00 | 0.01 0.01 | 2.77 2.77"]}, "curves_in_HSE06": {"columns": "x | Q in u½Å | the cell's energy in eV above its own minimum, of W_Hf–H_i(0) | of W_Hf–H_i(-1). Brackets mark a point that the curve leaves out, as one charge's electrons are changing their state there or before it, and a dash one that wasn't obtained.", "points": ["-1.02 | -3.44 | 2.663 | –", "-0.80 | -2.71 | 1.453 | –", "-0.57 | -1.93 | 0.646 | –", "-0.33 | -1.11 | 0.187 | (1.330)", "0.00 | 0.00 | 0.000 | 0.946", "0.25 | 0.84 | 0.085 | 0.539", "0.50 | 1.69 | 0.313 | 0.241", "0.75 | 2.53 | 0.655 | 0.060", "1.00 | 3.38 | 1.093 | 0.000", "1.38 | 4.66 | 1.901 | 0.137", "1.80 | 6.08 | (2.795) | 0.592", "2.24 | 7.56 | – | 1.390", "2.71 | 9.16 | – | 2.589"]}, "host_crystal": {"primitive_cell_Å": ["5.1136 0.0000 -0.0068", "0.0000 5.1816 0.0000", "-0.8647 0.0000 5.2237"], "supercell_matrix": [[-1, 2, -1], [1, 2, 1], [2, -1, -1]], "nearest_image_Å": 12.4, "means_over_directions_in_r²SCAN": {"optical_permittivity": 4.55, "static_permittivity": 17.6, "mean_longitudinal_optical_phonon_meV": 83}, "masses_of_one_band_and_valley_in_HSE06": {"electron": {"density_of_states": 1.6, "harmonic_mean": 1.3}, "hole": {"density_of_states": 3.1, "harmonic_mean": 2.7}}}, "run_times": ["HSE06 relaxation and search for lower electronic states in our DFT code, 3 runs (145 atoms): 35 to 41 s each on one H100.", "HSE06 in our DFT code: both charges' relaxations, the points of both curves, and the searches for lower electronic states (145 atoms): 327 s on one H100.", "HSE06 relaxation of the perfect supercell, and band edges in the primitive cell, in our DFT code (144 atoms): 19 s on one H200.", "HSE06 electron–phonon couplings with the band edges in our DFT code (145 atoms): 221 s on one H100.", "DD-r²SCAN in our DFT code: both charges' relaxations, the points of both curves, and the searches for lower electronic states (145 atoms): 374 s on one H100.", "DD-r²SCAN relaxation of the perfect supercell, and band edges in the primitive cell, in our DFT code (144 atoms): 17 s on one H200.", "HISS in our DFT code: both charges' relaxations, the points of both curves, and the searches for lower electronic states (145 atoms): 366 s on one H100.", "HISS relaxation of the perfect supercell, and band edges in the primitive cell, in our DFT code (144 atoms): 49 s on one H200.", "r²SCAN in our DFT code: both charges' relaxations, the points of both curves, and the searches for lower electronic states (145 atoms): 1,605 s on 32 vCPUs (AMD EPYC 9755).", "r²SCAN relaxation of the perfect supercell, and band edges in the primitive cell, in our DFT code (144 atoms): 20 s on 32 vCPUs (AMD EPYC)."]}